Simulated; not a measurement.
{"step": "Mo((CH3)3CN)2(N(CH3)2)2* → Mo((CH3)3CN)2(CH3NCH2)(N(CH3)2)* + H*", "covered_by": "(CH3)3CN*, 2 in the cell, or 1.1 a nm²", "face": "Mo(110)", "about": "Part of a network of reactions for the thermal atomic layer deposition of Mo on itself. The slab was cut from the crystal at rev-vdW-DF2's lattice (a = 3.149 Å), and is 6.7 Å thick, with its lowest 50% of atoms held. In rev-vdW-DF2's tests of this slab with Cl, CO and an adatom, a finer k-mesh than the energies' moved an energy of adsorption by up to 0.03 eV (1.5%), a wider cell (where the site was the same) by 0.02 eV (0.8%), and more held layers by 0.02 eV (0.9%), where the percentages are of those energies' mean size. ", "method": "Plane-wave PAW DFT in our DFT code. rev-vdW-DF2 made the structures and vibrations, from starts that learned potentials proposed, and r²SCAN+rVV10, optB88-vdW and RPBE are single points on those structures. optB88-vdW is close kin to rev-vdW-DF2, so their agreement shows little. RPBE has no dispersion, so it binds large fragments too weakly, to the slab and to each other. A star marks what is adsorbed. Energies are electronic, with no zero-point energy unless they say so. PET-MAD ran with D3 dispersion. The slab is Mo100, with its lowest 50 atoms held, in a cell of 1.75 nm² by 25 Å, with a dipole correction. Its k-mesh is 2×2 shifted for structures and 3×3 for energies, which are extrapolated from a Gaussian smearing of 0.2 eV. Each energy had a search for lower electronic states. rev-vdW-DF2's also tested for a magnet, and the other methods have spin only where it found one. In a bond or a structure the slab's atoms are marked (s) and the layer's (l), and z is from the slab's highest atom under the layer alone. Atoms count as bonded within 1.22 times the sum of their covalent radii plus 0.1 Å, and hollows of different stacking aren't told apart. Wavenumbers are with the slab held still, so by the reduced mass the stretch of a bond to one of its atoms is too low, by up to about half where that atom is much the lighter. The layer is held still too, so the stretch of a heavy atom's bond to one of its light atoms can be several times too low. The layer's copies are spectators, and whatever the equation names is added to them. Every structure has that same count, which stay whole on the slab but are arranged anew, and its energy is taken against the layer alone, as its own search arranged it, which needn't be the lowest way. What is added can squeeze the spectators into the rest of a small cell, which can cost more than on a wide face at this coverage. Only a metal atom that is added, bare or in a complex, may bond to spectators, and not if one of its ligands is their like. Any other bond to one counts as another species, and so as another step. Whether such a layer would form, or last at a process's temperature, isn't tested here. Each reactant and product is at its lowest found, in a cell of its own with the whole layer. But Mo((CH3)3CN)2(N(CH3)2)2* was sought by landing the free molecule, so a lower form may lie behind a barrier. A path may pass through such a form, and the values still count from the given one.", "the_layer_alone_in_rev-vdW-DF2": {"copies_by_their_bonds": {"N to 3 Mo": 2}}, "search": "The learned potential PET-MAD began 18 scans and 40 guesses with the bonds half made, tried tops in 64 further arrangements of the spectators, and refined the lowest. DFT tried 3 of its lowest paths, and a lower one may exist. Moves between sites, of the spectators too, are taken to be faster than the step.", "known_errors": ["Against 15 barriers of small molecules on Ru, Rh, Ir and NiAl, derived from measurements (three are those of functionals that match molecular beams, one of them RPBE), the mean absolute error was 0.41 eV (46% of the mean size) in rev-vdW-DF2, 0.50 (55%) in r²SCAN+rVV10, 0.35 (39%) in optB88-vdW and 0.16 (18%) in RPBE. On average rev-vdW-DF2 put the 7 from the gas 0.56 eV (77%) too low, the 5 splittings on the surface 0.29 eV (31%) too low and the 3 recombinations 0.28 eV (22%) too high. In rev-vdW-DF2, 29 differences between them of over 0.2 eV (0.87 on average) were 58% off, and 86% had the right sign. So rev-vdW-DF2 missed our pass mark (0.2 eV and 25%, with differences under 50% off and 85% right in sign). RPBE met it. Trends between faces are barely tested. No measured case had a halogen, a precursor or a large ligand, or was on Mo or a silicide.", "In all 26 whole reactions that were checked against tabulated enthalpies (of metal halides, carbonyls and RuO₄), all four methods put the way from the gaseous precursor to the film too far uphill, by a mean 1.6 to 1.9 eV a molecule (47% to 57% of the mean size). Their spread doesn't show this error, and how it's shared among the steps is unknown.", "That check is of clean faces. Among spectators only two values were checked, water's binding among O on Ru and CO's barrier to burning among O on Rh (with 0.44 of a layer, against the measured 0.5), and the mean absolute error was 0.18 eV (20% of the mean size) in rev-vdW-DF2, 0.33 (37%) in r²SCAN+rVV10, 0.18 (21%) in optB88-vdW and 0.27 (30%) in RPBE. These are too few for a pass.", "A lower arrangement may exist. A fragment that is no step's reactant has seldom had such a start.", "Of 161 random states and tops on covered faces, a search twice as long from another seed found one lower by over 0.1 eV for 29 (18%), by 1.12 eV at most, and only a higher one for 25. It found one for 1 of the 2 that had none.", "In 14 random cases with no spin in the narrower cells, VASP's r²SCAN+rVV10 gave the saddles' heights over their two ends within 0.008 eV of this program's on average (1.0% of their mean size), and 0.04 eV at worst."], "outcome": "The top is a saddle that was converged on DFT's forces, with a negative curvature along its mode. DFT relaxations from its two sides gave the structures before and after it. Those could stop at 0.05 eV/Å, so either may be a shelf and no true minimum.", "top_above_the_reactants_eV": {"covered": {"rev-vdW-DF2": 0.38, "r²SCAN+rVV10": 0.42, "optB88-vdW": 0.45, "RPBE": 0.36, "range": "0.09 eV, 22% of their mean size (0.07 eV without RPBE)"}, "clean": {"rev-vdW-DF2": 0.42, "r²SCAN+rVV10": 0.45, "optB88-vdW": 0.49, "RPBE": 0.48}}, "top_above_the_free_molecule_eV": {"covered": {"rev-vdW-DF2": -3.88, "r²SCAN+rVV10": -4.44, "optB88-vdW": -3.9, "RPBE": 0.94, "range": "5.38 eV, 164% of their mean size (0.56 eV without RPBE)", "signs": "differ, but only by RPBE's"}, "clean": {"rev-vdW-DF2": -4.26, "r²SCAN+rVV10": -4.83, "optB88-vdW": -4.19, "RPBE": 0.05}}, "rise_of_the_top_from_the_clean_face_eV": {"rev-vdW-DF2": 0.39, "r²SCAN+rVV10": 0.39, "optB88-vdW": 0.3, "RPBE": 0.89, "range": "0.59 eV, 120% of their mean size (0.09 eV without RPBE)", "signs": "agree"}, "entrance": "PET-MAD pressed the molecule through the layer onto the slab and lifted it off in several ways, and DFT relaxed only the highest point of the lowest one or two, with the height of its centre held and springs that keep its bonds from stretching far, which can raise it. A point whose layer then moved by over 0.8 Å is passed over, so the easiest way in may be lower. It lay 6.7 Å from the slab, and at -0.13 eV against the free molecule in rev-vdW-DF2. So no clear barrier over the gas was seen, but the potential may hide one further in.", "rates": {"about": "By transition-state theory, at kT/h over the highest in free energy of the top and the two sides, with no tunnelling, diffusion or count of equivalent paths. Where two fragments meet, a constant is per site, and is to be multiplied by both coverages. The adsorbate's atoms vibrate harmonically on a rigid slab, with imaginary modes and those under 50 cm⁻¹ raised to that, which understates the entropy of what is loosely bound. They leave out the layer's own vibrations and the entropy of its arrangements. The products apart have no energy here, so no rise to them is counted.", "°C": [200, 300, 400], "forward": {"rev-vdW-DF2_zero_point_change_to_the_top_eV": -0.14, "rev-vdW-DF2_prefactor_over_the_top_at_300_°C_per_s": "6.5e+12", "log10_rate_constant_per_s": {"rev-vdW-DF2": [10.2, 10.7, 11.1], "r²SCAN+rVV10": [9.8, 10.4, 10.8], "optB88-vdW": [9.5, 10.1, 10.6], "RPBE": [10.4, 10.9, 11.2], "range": [0.9, 0.8, 0.6], "range_without_RPBE": [0.7, 0.6, 0.5]}}, "from_the_gas": {"about": "Of an ideal gas that is trapped at every collision, and then either leaves or takes this step, on 15 sites a nm². It assumes a free way to where the path begins, which may be a ready hole in the layer, so the real chance may be orders of magnitude lower.", "collisions_per_site_and_s_at_10_Pa": [4500.0, 4100.0, 3700.0], "log10_chance_per_collision_if_the_way_in_is_free": {"rev-vdW-DF2": [0.0, 0.0, 0.0], "r²SCAN+rVV10": [0.0, 0.0, 0.0], "optB88-vdW": [0.0, 0.0, 0.0], "RPBE": [-20.1, -18.6, -17.5], "range": [20.1, 18.6, 17.5], "range_without_RPBE": [0.0, 0.0, 0.0]}}}, "in_rev-vdW-DF2": {"apart": {"Mo((CH3)3CN)2(N(CH3)2)2*": "Mo to 4 Mo; N to 1 Mo (×4)"}, "along_the_path": {"before": {"eV_against_the_top_on_the_structures_mesh": -0.39, "parting_C44–H47_Å": 1.12, "bonded": "Mo to 4 Mo; N to 1 Mo (×4)"}, "top": {"eV_against_the_top_on_the_structures_mesh": 0.0, "parting_C44–H47_Å": 1.59, "bonded": "Mo to 4 Mo; N to 1 Mo (×4); C to 1 Mo; H to 2 Mo"}, "after": {"eV_against_the_top_on_the_structures_mesh": -1.07, "parting_C44–H47_Å": 2.73, "bonded": "Mo to 4 Mo; N to 1 Mo (×4); C to 3 Mo; H to 3 Mo"}}, "at_the_top": {"bonds_to_the_slab_Å": {"Mo1–Mo(s)": [2.66, 2.67, 2.81, 2.83], "N15–Mo(s)": [1.99], "N29–Mo(s)": [1.98], "N34–Mo(s)": [2.21], "N43–Mo(s)": [2.22], "C44–Mo(s)": [2.43], "H47–Mo(s)": [1.85, 2.06]}, "own_bonds_Å": {"C2–C6": 1.54, "C6–C7": 1.54, "C6–C11": 1.54, "Mo1–N15": 2.06, "C6–N15": 1.49, "C16–C20": 1.54, "C20–C21": 1.54, "C20–C25": 1.54, "Mo1–N29": 2.05, "C20–N29": 1.49, "Mo1–N34": 2.19, "C30–N34": 1.46, "N34–C35": 1.46, "Mo1–N43": 2.21, "C39–N43": 1.46, "N43–C44": 1.42}, "bader_charge_e": -1.85, "bader_charges_e": {"Mo1": 1.2, "C2": 0.02, "C6": 0.35, "C7": 0.01, "C11": -0.0, "N15": -1.12, "C16": 0.02, "C20": 0.35, "C21": 0.02, "C25": 0.01, "N29": -1.12, "C30": 0.27, "N34": -1.1, "C35": 0.28, "C39": 0.29, "N43": -1.12, "C44": 0.16}, "work_function_eV": {"the_layer_alone": 4.17, "with_it": 3.3}, "wavenumbers_cm-1": "930i 57 68 83 89 101 106 109 126 139 143 169 174 174 201 203 220 236 251 252 255 261 267 270 273 281 287 292 295 298 313 323 335 340 346 366 372 402 409 443 453 495 503 514 518 523 529 536 552 656 764 770 791 883 885 891 892 907 910 914 931 935 953 976 996 997 999 1002 1006 1057 1076 1088 1102 1116 1141 1145 1155 1168 1172 1173 1187 1188 1195 1313 1322 1327 1331 1350 1354 1356 1362 1374 1385 1387 1390 1401 1405 1412 1413 1416 1419 1422 1428 1435 1438 1443 1446 1449 1460 1469 1476 1498 2757 2771 2783 2822 2851 2854 2860 2890 2894 2900 2906 2909 2919 2923 2931 2951 2970 2982 2987 2988 2993 2993 2999 3002 3025 3049 3052 3053 3057", "to_the_nearest_spectators_Å": ["H18–H(l) 2.19", "H4–H(l) 2.31"], "structure_Å": "Mo1 0.00 0.00 2.08; C2 -2.21 3.08 3.80; H3 -2.94 3.41 4.56; H4 -2.37 3.70 2.89; H5 -1.21 3.29 4.18; C6 -2.42 1.59 3.48; C7 -1.91 0.76 4.68; H8 -2.09 -0.31 4.52; H9 -2.40 1.07 5.61; H10 -0.82 0.92 4.81; C11 -3.94 1.39 3.33; H12 -4.25 0.34 3.26; H13 -4.30 1.92 2.43; H14 -4.47 1.83 4.20; N15 -1.68 1.18 2.26; C16 3.75 -1.21 3.66; H17 3.84 -0.14 3.88; H18 4.28 -1.42 2.71; H19 4.26 -1.76 4.46; C20 2.28 -1.67 3.56; C21 2.29 -3.21 3.64; H22 1.30 -3.63 3.84; H23 2.96 -3.54 4.45; H24 2.67 -3.64 2.69; C25 1.50 -1.11 4.76; H26 1.94 -1.44 5.71; H27 0.45 -1.46 4.74; H28 1.50 -0.01 4.75; N29 1.65 -1.20 2.31; C30 0.78 3.07 2.58; H31 0.78 3.17 3.68; H32 -0.26 3.23 2.23; H33 1.44 3.89 2.20; N34 1.28 1.77 2.14; C35 2.66 1.71 2.61; H36 2.73 1.69 3.72; H37 3.22 2.61 2.28; H38 3.17 0.80 2.23; C39 -0.92 -3.04 2.67; H40 0.11 -3.27 2.36; H41 -1.59 -3.85 2.31; H42 -0.96 -3.05 3.78; N43 -1.34 -1.75 2.12; C44 -2.75 -1.64 2.22; H45 -3.19 -2.24 3.04; H46 -3.10 -0.61 2.25; H47 -3.49 -2.68 1.26; Mo(s) -1.73 1.28 0.28; Mo(s) -0.90 -1.35 -0.02; Mo(s) 1.00 1.33 0.00; Mo(s) 1.82 -1.28 0.33; Mo(s) -3.66 -1.34 -0.01; Mo(s) -2.69 -3.96 -0.15; H(l) 5.79 -2.98 2.95; H(l) -4.62 4.26 2.95"}}, "notes": ["In RPBE the reactant lies above the free molecule at this structure, so barriers and rates from that state mean little there."], "doubts": ["Some of these results are doubtful; see the notes after them."], "notes_on_the_results": {"doubts": ["In rev-vdW-DF2 1 of 3 starts of Mo((CH3)3CN)2(N(CH3)2)2* didn't stay as they were. The lowest of those became Mo((CH3)3CN)2(N(CH3)2)* + N(CH3)2*, 0.20 eV above the given state, which may be short-lived."]}, "run_times": ["a search for a fragment's layers with the learned potential PET-MAD (226 atoms): 4,236 s on 16 vCPUs (AMD EPYC).", "anneals by molecular dynamics, and relaxations with a learned potential, and not DFT (128 atoms): 125 s on one shared H100.", "relaxations with a learned potential, and not DFT (128 atoms): 2 s on one shared H100.", "rev-vdW-DF2 relaxation of a slab in our DFT code, 4 runs (128 atoms): 270 to 536 s each on 16 vCPUs (AMD EPYC).", "rev-vdW-DF2 single point on a slab in our DFT code, with a search for lower electronic states, 2 runs (128 atoms): 205 to 520 s each on 16 vCPUs (AMD EPYC, Intel Xeon).", "a search for a fragment's poses with the learned potential PET-MAD (147 atoms): 1,526 s on 16 vCPUs (AMD EPYC).", "a search for a step's saddles with the learned potential PET-MAD, 2 runs (147 to 175 atoms): 1,218 to 2,100 s each on 16 vCPUs (AMD EPYC, Intel Xeon).", "a search for a fragment's poses among spectators with the learned potential PET-MAD (175 atoms): 2,933 s on 16 vCPUs (AMD EPYC).", "rev-vdW-DF2 search for a saddle and its ends in our DFT code, with the learned potential PET-MAD choosing the steps (175 atoms): 4,574 s on 16 vCPUs (Intel Xeon).", "r²SCAN+rVV10 single point on a slab in our DFT code, with a search for lower electronic states, 2 runs (128 to 175 atoms): 260 to 344 s each on 16 vCPUs (AMD EPYC).", "optB88-vdW single point on a slab in our DFT code, with a search for lower electronic states, 2 runs (128 to 175 atoms): 128 to 129 s each on 16 vCPUs (AMD EPYC).", "RPBE single point on a slab in our DFT code, with a search for lower electronic states, 2 runs (128 to 175 atoms): 81 to 123 s each on 16 vCPUs (AMD EPYC).", "a run of our DFT code that needed more memory (175 atoms): 958 s on 16 vCPUs (Intel Xeon).", "rev-vdW-DF2 single point on a slab in our DFT code, with a search for lower electronic states (175 atoms): 335 s on 32 vCPUs (AMD EPYC).", "rev-vdW-DF2 force constants of an adsorbate by finite differences in our DFT code, 8 runs (175 atoms): 1,366 to 4,913 s each on 16 vCPUs (AMD EPYC, Intel Xeon)."]}